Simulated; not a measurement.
{"formula": "CaScMo2O8", "space_group": "I-4", "property": "Bader charges", "method": {"name": "r²SCAN+U (U = 2.7 eV on Mo), with Bader's analysis of the density", "program": "our DFT code", "known_error": "In our tests on over 100 crystals, our DFT code's and VASP's mean charges of an element differed by 0.01 e in the median, and by about 0.3 e at most, in perchlorates, where our DFT code's match a calculation with all the electrons."}, "notes": ["Sites are numbered by element in the order of the structure's list, and are given only where an element's atoms differ by 0.05 e or more.", "A Bader charge is not an oxidation state: in a salt it's usually smaller, and in an alloy it also counts how the atoms share the space.", "Our own script averages the atoms' charges, and gives any maximum of the density on a bond between two like atoms of a non-metal or metalloid to those atoms.", "The remaining notes are on the crystal's structure and ground state.", "The gap in r²SCAN+U may be too narrow, but a U on Mo or W can also open a gap in a crystal that is really a metal.", "r²SCAN+U can choose the wrong magnetic order, or give one to a crystal that really has none.", "A U can give moments to a compound with one d electron that really has none, as it does the metal SrVO₃, and VO₂, whose ions really pair."], "values": {"mean_charges_e": {"Ca": 1.63, "Sc": 2.18, "Mo": 2.7, "O": -1.15}, "charges_of_unlike_sites_e": {"Mo1": 2.82, "Mo2": 2.57, "O1": -1.11, "O2": -1.19}, "mean_basin_volumes_Å3": {"Ca": 10.8, "Sc": 8.6, "Mo": 9.9, "O": 12.8}}, "structure": {"cell": {"a": 5.067, "c": 11.047}, "sites": [["Ca", "2a", 0, 0, 0], ["Sc", "2c", 0, 0.5, 0.25], ["Mo", "2b", 0, 0, 0.5], ["Mo", "2d", 0, 0.5, 0.75], ["O", "8g", 0.1648, 0.2445, 0.4123], ["O", "8g", 0.1895, 0.761, 0.8288]], "relaxed_in": "r²SCAN+U (U = 2.7 eV on Mo)", "starting_structure": "a calculated one from the Alexandria database"}, "ground_state": {"method": "r²SCAN+U", "program": "our DFT code", "energy_above_hull_meV_per_atom": 64, "magnetic_order": "antiferromagnetic"}, "run_times": {"this_property": ["Our DFT code, r²SCAN+U single point with Bader charges (24 atoms, 128 k-points, spin-polarised): 57 s on 16 vCPUs (AMD EPYC)."]}}